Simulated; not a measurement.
{"formula": "ZnGa2Al2", "space_group": "Ibam", "property": "relaxed structure and formation energy", "method": {"name": "r²SCAN", "program": "dft", "known_error": "On alloys and other crystals with few anions or none in our tests, it missed measured formation enthalpies by 0.05 eV per atom and volumes by 1.5% on average. Its competing phases and elements may have used any of our builds. Put on one zero, their energies agreed within 0.13 meV per atom in nine of ten, but about one magnetic run in fifty ended in another state."}, "notes": ["The hull is built from a list of measured and predicted phases of these elements, in the same method. Most of those were relaxed by a learned potential and then loosely by DFT, which in a few left the potential's cell as it was.", "The states at the Fermi level are averaged over about 0.1 eV.", "The formation energy is relative to hcp Zn, α-Ga and fcc Al.", "Our list of phases has no other structure of this formula, so none was compared."], "caution": "Some of these results are doubtful; see the notes after them.", "structure": {"cell": {"a": 8.462, "b": 8.736, "c": 4.798}, "sites": [["Zn", "4a", 0, 0, 0.25], ["Ga", "8j", 0.0789, 0.306, 0], ["Al", "8j", 0.2188, 0.5828, 0]], "relaxed_in": "r²SCAN", "before_relaxation": {"source": "a calculated one from the Alexandria database", "space_group": "Ibam", "cell": {"a": 7.524, "b": 9.747, "c": 5.033}, "sites": [["Zn", "4a", 0, 0, 0.25], ["Ga", "8j", 0.1093, 0.2894, 0], ["Al", "8j", 0.1935, 0.5646, 0]]}}, "values": {"formation_energy_eV_per_atom": 0.09, "energy_above_hull_meV_per_atom": 90, "cohesive_energy_eV_per_atom": 2.78, "band_gap_eV": 0.0, "states_at_fermi_level_per_eV_per_atom": 0.3, "unenhanced_sommerfeld_coefficient_mJ_per_K2_per_mol_of_atoms": 0.71, "density_g_per_cm3": 4.85, "volume_Å3_per_atom": 17.73, "magnetic_order": "none", "dimensions_of_bonding": 3, "is_polar": false, "nearest_neighbours_Å": {"Zn–Zn": 2.4, "Ga–Al": 2.59}, "neighbours": {"Zn": "2 Zn at 2.40 Å (180° apart), 4 Al at 2.76 Å and 4 Ga at 3.00 Å", "Ga": "5 Al at 2.59 to 2.85 Å, 2 Ga at 2.75 Å and 2 Zn at 3.00 Å", "Al": "5 Ga at 2.59 to 2.85 Å, 2 Zn at 2.76 Å and 2 Al at 2.80 Å"}, "lowest_mixture_of_other_formulas": [{"formula": "Al", "share_of_atoms": 0.4}, {"formula": "Ga", "share_of_atoms": 0.4}, {"formula": "Zn", "share_of_atoms": 0.2}], "energy_above_that_mixture_meV_per_atom": 90}, "notes_on_the_results": {"notes": ["DFT reaches this structure both by itself and after a learned potential has taken the relaxation's first steps. No distortion of lower symmetry was looked for, except any that an order of spins or orbitals brings, so the crystal may be unstable against one.", "The crystal's relaxation moved far from the starting structure.", "No moments survive from a start with parallel spins."]}, "run_times": {"relaxation_and_ground_state": ["The learned potential PET-MAD, first guess at the structure, which DFT may not use (10 atoms): 13 s on 4 vCPUs (Intel Xeon).", "r²SCAN single point, 5 runs (10 atoms): from 7 s (48 k-points, spin-polarised) to 14 s (540 k-points) on 4 vCPUs, summing to 46 s.", "r²SCAN relaxation, 3 runs (10 atoms, 7 steps): from 8 s (256 k-points) to 15 s (540 k-points) on 16 vCPUs (AMD EPYC), summing to 36 s.", "r²SCAN relaxation, 2 runs (10 atoms, 96 k-points): 6 s (2 steps) and 13 s (8 steps) on 4 vCPUs.", "r²SCAN single point with band energies (10 atoms, 256 k-points, bands at 228 k-points): 10 s on 16 vCPUs (AMD EPYC).", "Together these used 17 vCPU-minutes."]}}